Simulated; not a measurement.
{"property": "segregation of a dopant, solute or vacancy to a planar fault", "host": "Ag", "host_structure": "fcc", "fault": "coherent twin boundary on (1 1 1)", "guest": "As on a site of Ag", "series": ["Guests on sites of Ag at the coherent twin boundary on (1 1 1) in fcc Ag"], "definition": "A segregation energy is that of the cell with the guest at a site, less that with it at the reference, 7.1 Å from the fault's middle. A negative one means that the fault binds the guest.", "method": "r²SCAN in VASP 6.6.1, with plane waves and PAW, in a fixed periodic cell of 168 sites, in which the faults lie 17 Å apart and the guest 10.1 Å from its images. The learned potential PET-MAD, which knows no charge, relaxed 12 starts, with the guest or its neighbours pushed off each site. r²SCAN relaxed every atom, from each ideal site, with no shake to break a start's symmetry. It took the PAW files Ag and As, and our own optimiser moved the atoms. Any Bader charges are critic2's, on VASP's grid, and any moments are within the PAW spheres. The plane waves had a cutoff of 350 eV, with Gaussian smearing of 0.2 eV, and energies are taken to zero width. It was relaxed on 4×4×1 k-points, and its energy is on 6×6×2. Each final structure was run with and without spin, on the coarser mesh, and the lower state kept. PBEsol and RPBE repeated the main sites as single points on r²SCAN's structures, at 350 and 350 eV. The structures were scaled by 0.987 for PBEsol and 1.026 for RPBE, which brings the pure host to that functional's own volume. There is no spin–orbit coupling, and no vibration or temperature. Neighbours are listed out to 3.54 Å, or to 1.22 times the nearest one's distance if that is more. The clean fault's and the perfect crystal's values are from smaller cells, with their own meshes and cutoffs.", "known_errors": "No segregation energy has been checked directly. The changes that they imply in an intrinsic fault's energy missed their check against four measured alloys of Cu and Ag, with 5 to 10% of solute: all fell, as measured, but the median error was 75% (8 mJ/m²), and the three of Cu fell too far. Wider or longer cells, or denser k-meshes, moved the energies of ten substitutional solutes in nonmagnetic elemental metals by 0.005 eV (5%) on average, and at most by 0.02. Larger cells weren't tried in compounds. A search with three times the starts and no symmetry changed one of 13 cases drawn at random, none of them an interstitial, by over 0.01 eV. That was Ni in TiN, by 0.06, which can leave its site in several directions. A metal's expansion is an estimate, corrected by the finer mesh's stress and a guessed stiffness, and can differ by 0.05 Å from its relaxed structure's. Any checks and tests that are quoted were made in another program, our DFT code, on like cells. On six nonmagnetic solutes in metals, the two programs' segregation energies differed on average by 0.005 eV (6%) in r²SCAN, and 0.006 (9%) in PBEsol and RPBE.", "segregation_energy_on_the_site_nearest_the_fault's_middle_eV": {"r2SCAN": -0.023, "PBEsol": -0.037, "RPBE": -0.013}, "agreement": "The methods agree on the sign. They span 0.024, or 99% of their mean size.", "sites": [{"height_ang": 0.0, "segregation_energy_eV": {"r2SCAN": -0.023, "PBEsol": -0.037, "RPBE": -0.013}, "r2SCAN": {"without_the_guest": {"stacking": "hexagonal", "neighbours_ang": "6 Ag at 2.904, 6 Ag at 2.909"}, "neighbours_ang": "12 Ag at 2.917", "move_off_the_site_ang": 0.0, "bader_charge_e": -0.3, "segregation_on_the_coarser_mesh_eV": -0.015}}, {"height_ang": -2.38, "segregation_energy_eV": {"r2SCAN": -0.014, "PBEsol": -0.026, "RPBE": -0.006}, "r2SCAN": {"without_the_guest": {"stacking": "cubic", "neighbours_ang": "9 Ag at 2.904, 3 Ag at 2.909"}, "neighbours_ang": "12 Ag at 2.918", "move_off_the_site_ang": 0.0, "bader_charge_e": -0.3, "segregation_on_the_coarser_mesh_eV": -0.007}}, {"height_ang": -4.75, "segregation_energy_eV": {"r2SCAN": -0.001}, "r2SCAN": {"without_the_guest": {"stacking": "cubic", "neighbours_ang": "12 Ag at 2.905"}, "neighbours_ang": "12 Ag at 2.918", "move_off_the_site_ang": 0.0, "bader_charge_e": -0.3, "segregation_on_the_coarser_mesh_eV": 0.004}}, {"height_ang": -7.12, "role": "the reference", "stands_at_eV": 0.0, "r2SCAN": {"without_the_guest": {"stacking": "cubic", "neighbours_ang": "12 Ag at 2.905"}, "neighbours_ang": "12 Ag at 2.915", "move_off_the_site_ang": 0.0, "bader_charge_e": -0.3}}], "clean_fault_r2SCAN": {"energy_mJ_per_m2": 9.3, "expansion_along_the_normal_ang": 0.01, "volume_for_each_site_ang3": 17.33}, "perfect_crystal_r2SCAN": {"space_group": "Fm-3m (225)", "unstrained_cell_to_which_the_indices_refer": {"a_ang": 4.106, "b_ang": 4.106, "c_ang": 4.106, "alpha": 90.0, "beta": 90.0, "gamma": 90.0}, "bulk_modulus_at_fixed_shape_and_sites_GPa": 103}, "structures_r2SCAN": {"about": "The atoms are those nearest the guest, in Å from it, with z along the fault's normal.", "cell_ang": [[8.711, -5.029, 0.0], [0.0, 10.058, 0.0], [0.0, 0.0, 33.229]], "at_a_height_of_0.0_ang": ["As 0.000 0.000 0.000", "Ag 1.456 0.840 -2.383", "Ag 1.456 0.840 2.383", "Ag 0.000 -1.681 -2.383", "Ag 0.000 -1.681 2.383", "Ag -1.456 0.840 -2.383", "Ag -1.456 0.840 2.383", "Ag 1.460 2.526 0.000", "Ag 2.918 0.002 0.000", "Ag -1.458 -2.528 0.000", "Ag 1.458 -2.528 0.000", "Ag -2.918 0.002 0.000", "Ag -1.460 2.526 0.000", "Ag -2.913 -1.682 -2.383", "Ag -2.913 -1.682 2.383", "Ag 2.913 -1.682 -2.383", "Ag 2.913 -1.682 2.383", "Ag 0.000 3.363 -2.383", "Ag 0.000 3.363 2.383", "Ag -4.354 -2.514 0.000", "Ag 0.000 5.028 0.000", "Ag 4.354 -2.514 0.000", "Ag 2.901 3.352 -2.380", "Ag 2.901 3.352 2.380", "Ag 4.354 0.836 -2.380", "Ag 4.354 0.836 2.380", "Ag -1.453 -4.189 -2.380", "Ag -1.453 -4.189 2.380", "Ag 1.453 -4.189 -2.380", "Ag 1.453 -4.189 2.380"], "at_the_reference": ["As 0.000 0.000 0.000", "Ag 1.457 2.524 0.000", "Ag 2.914 0.000 0.000", "Ag -1.457 -2.524 0.000", "Ag 1.457 -2.524 0.000", "Ag -2.914 0.000 0.000", "Ag -1.457 2.524 0.000", "Ag 1.456 0.841 -2.383", "Ag -1.456 -0.841 2.383", "Ag 1.456 -0.841 2.383", "Ag 0.000 -1.681 -2.383", "Ag 0.000 1.682 2.383", "Ag -1.456 0.841 -2.383", "Ag 2.911 1.681 2.381", "Ag -2.911 -1.681 -2.382", "Ag 0.000 -3.362 2.381", "Ag 2.911 -1.681 -2.382", "Ag -2.911 1.681 2.381", "Ag 0.000 3.362 -2.382", "Ag -4.354 -0.837 2.374", "Ag -2.902 -3.352 2.374", "Ag 4.355 2.515 0.000", "Ag 0.000 -5.029 0.000", "Ag 2.902 -3.352 2.374", "Ag 4.354 -0.837 2.374", "Ag -4.355 2.515 0.000", "Ag -1.452 4.189 2.374", "Ag 1.452 4.189 2.374", "Ag 2.902 3.352 -2.375", "Ag 4.354 0.837 -2.375"]}, "run_times": ["r²SCAN relaxation of the perfect crystal, in VASP (1 atoms): 360 s on 16 vCPUs (AMD EPYC).", "r²SCAN relaxation of a fault, with single points of it and of the perfect crystal, in VASP (14 atoms): 1,988 s on 32 vCPUs (AMD EPYC).", "a search of a guest's sites and forms on the learned potential PET-MAD (168 atoms): 45 s on 16 vCPUs (AMD EPYC).", "r²SCAN runs of the wide cell without a guest, in VASP, 2 runs (168 atoms): 4,186 to 20,328 s each on 32 vCPUs (AMD EPYC, Intel Xeon).", "r²SCAN relaxation and single point of a guest at one site, in VASP, 4 runs (168 atoms): 9,025 to 12,415 s each on 32 vCPUs (AMD EPYC, Intel Xeon).", "PBEsol search for the perfect crystal's volume, in VASP (1 atoms): 79 s on 16 vCPUs (AMD EPYC).", "PBEsol single points on r²SCAN's structures, in VASP, 3 runs (168 atoms): 4,616 to 5,537 s each on 32 vCPUs (AMD EPYC).", "RPBE search for the perfect crystal's volume, in VASP (1 atoms): 108 s on 16 vCPUs (AMD EPYC).", "RPBE single points on r²SCAN's structures, in VASP, 3 runs (168 atoms): 5,157 to 7,452 s each on 32 vCPUs (AMD EPYC)."]}